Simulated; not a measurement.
{"formula": "K2Se", "space_group": "Fm-3m", "property": "infrared spectrum", "method": {"name": "r²SCAN+rVV10, from the harmonic vibrations at Γ and the Born charges, with the response to a field in r²SCAN", "program": "dft", "known_error": "In our tests of r²SCAN on 200 measured infrared and Raman lines of 41 crystals, half of the frequencies were within 1.6% and nine in ten within 7%, soft ones worst, but no intensity was compared with a measurement."}, "notes": ["By symmetry, the optical modes are T2g, seen in Raman spectra alone; and T1u, seen in infrared spectra alone.", "Only a few kinds of bond are examined in naming a mode's motion, so it may also stretch others.", "The lines are at their harmonic, transverse frequencies. Stability away from Γ wasn't calculated. Intensities are areas, averaged over directions and for a mole of the formula as it's written. A relative one has the largest as 100, and is null where symmetry forbids the line. Only the main shares of the kinetic energy are given.", "The remaining notes are on the crystal's structure and ground state.", "The gap in r²SCAN+rVV10 is typically 20 to 30% too narrow, by our tests."], "values": {"infrared_active_lines": 1, "strongest_line_cm-1": 130, "its_intensity_km_per_mol": 267, "total_intensity_km_per_mol": 267, "highest_polar_longitudinal_frequency_cm-1": 173, "lines": [{"frequency_cm-1": 124, "symmetry": "T2g", "relative_intensity": null, "raman_active": true, "kinetic_energy": "K 100%"}, {"frequency_cm-1": 130, "symmetry": "T1u", "relative_intensity": 100, "raman_active": false, "kinetic_energy": "K 50%, Se 50%", "motion": "stretches K–Se"}]}, "structure": {"cell": {"a": 7.628}, "sites": [["K", "8c", 0.25, 0.25, 0.25], ["Se", "4a", 0, 0, 0]], "relaxed_in": "r²SCAN+rVV10", "starting_structure": "a measured one from the Crystallography Open Database"}, "ground_state": {"method": "r²SCAN+rVV10", "program": "dft", "energy_above_hull_meV_per_atom": 0, "magnetic_order": "none"}, "notes_on_the_results": {"notes": ["The Born charges, as means over directions and each element's atoms, are 0.95 for K and −1.89 for Se. A flat surface's strongest phonon polariton, at which the permittivity is −1, lies at 164 cm⁻¹."]}, "run_times": {"this_property": ["r²SCAN+rVV10 finite-difference Γ-point phonons with their ground state (3 atoms, 5×5×5 k-mesh): 12 s on 4 vCPUs (AMD EPYC).", "r²SCAN DFPT permittivity and Born charges with their ground state (3 atoms, 5×5×5 k-mesh, further k-points of its own for the field's response): 14 s on 4 vCPUs (AMD EPYC).", "Together these used 1.7 vCPU-minutes."]}}